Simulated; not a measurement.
{"formula": "Ga3AlAs4", "space_group": "P-43m", "property": "a dopant's or impurity's charge states, levels and formation energy", "of": {"defect": "Cr on Ga's site"}, "series": ["Guests on Ga's site in Ga3AlAs4 (P-43m)", "Cr on Ga's site in different crystals"], "results": {"r²SCAN": {"method": {"name": "r²SCAN supercell at one k-point, searched from several starting structures in PBEsol, corrected for its size, and set against HSE06's band edges, with the energies of the states that are stable or nearly so from a larger supercell of 96 atoms at four k-points", "program": "VASP 6.6.1 for the supercells and the alignment of the band edges, and our DFT code for the host's permittivities, gap in HSE06 and competing phases, with our own scripts for the search, the relaxations and the size correction", "known_error": "As it's run here, against 45 measured levels of 3d metals on a site (19 in Si or Ge), this method was 0.21 eV off on average, or 17% of the gap (101% at worst), and mostly too high, where guessing mid-gap is 24% off. Any that it didn't find in the gap (8) count as at its edge. That missed our pass mark, since it often mistook the change from one guest to another. As it's run here, 30 levels of 3d metals were 0.19 eV from measured ones on average, or 22% of their mean depth, and mostly too high. Any that it didn't find in the gap (1) count as at its edge. The tests of the method as it's run here weren't blind: the calculation, and our rules for which values count, were refined after results on those cases had been seen, though nothing was fitted to them. With earlier builds and no larger supercell, a blind test passed our mark on 28 levels of Ti to Cu, nearly all in tetrahedral semiconductors, whose depths were 0.18 eV from measured ones on average (21% of the mean depth), though both in gaps of over 3.5 eV were 0.8 eV too high. Formation energies were checked only for 8 interstitial 3d metals in Si, and were 0.43 eV (16%) from measured ones on average, and mostly too low.", "formation_energies": "They are VASP's, all lowered by 0.01 eV, which is our DFT code's difference from it on single points at a charge of 0, each with its own elements. That is because VASP's PAW files here are lighter."}, "values": {"host_band_gap_in_HSE06_eV": 1.67, "stable_charges": [1, 0, -1, -2], "transition_levels": [{"charges": "+1/0", "above_valence_band_eV": 0.37, "below_conduction_band_eV": 1.3}, {"charges": "0/-1", "above_valence_band_eV": 0.9, "below_conduction_band_eV": 0.77}, {"charges": "-1/-2", "above_valence_band_eV": 1.6, "below_conduction_band_eV": 0.07}], "formation_energy_with_fermi_level_at_valence_band_top_eV": {"+1": 1.06, "0": 1.43, "-1": 2.33, "-2": 3.93}, "formation_energy_with_fermi_level_in_mid_gap_eV": 1.43, "growth_for_these_energies": {"favours_the_defect": "most", "chemical_potentials_from_elements_at_0_K_eV": {"Cr": -0.75, "Ga": -0.86}, "in_equilibrium_with": ["solid CrAs from the Materials Project", "solid GaAs from the Materials Project"]}, "unpaired_electrons": {"+1": 2, "0": 3, "-1": 4, "-2": 5}}, "bader_charges": {"method": "Bader's partition of r²SCAN's density in our DFT code, on VASP's structures and spins, in units of e. They are usually much smaller than formal charges.", "by_the_cell's_charge": {"+1": {"guest": 1.04, "atom_that_it_replaces": 0.77, "nearest_neighbours": [{"element": "As", "count": 4, "mean_charge": -1.09, "in_the_perfect_crystal": -1.1}]}, "0": {"guest": 1.03, "atom_that_it_replaces": 0.77, "nearest_neighbours": [{"element": "As", "count": 4, "mean_charge": -1.17, "in_the_perfect_crystal": -1.1}]}, "−1": {"guest": 0.94, "atom_that_it_replaces": 0.77, "nearest_neighbours": [{"element": "As", "count": 4, "mean_charge": -1.23, "in_the_perfect_crystal": -1.1}]}, "−2": {"guest": 0.76, "atom_that_it_replaces": 0.77, "nearest_neighbours": [{"element": "As", "count": 4, "mean_charge": -1.26, "in_the_perfect_crystal": -1.1}]}}}, "second_code": {"method": "Our DFT code repeated the stable states in r²SCAN as single points on VASP's structures and spins, with its own PAW files and its own energies of the elements. It then searched each for a lower electronic state, with the spin free and the atoms held. The structures, the band edges, any change in a larger supercell and any hydrogen-like estimate are taken from the first calculation, so those aren't checked.", "levels_above_valence_band": {"(+1/0)": {"VASP_eV": 0.37, "dft_eV": 0.38, "difference_as_percent_of_the_gap": 0.6}, "(0/−1)": {"VASP_eV": 0.9, "dft_eV": 0.91, "difference_as_percent_of_the_gap": 0.8}, "(−1/−2)": {"VASP_eV": 1.6, "dft_eV": 1.62, "difference_as_percent_of_the_gap": 1.1}}, "formation_energy_from_the_elements_in_mid_gap": {"VASP_eV": 1.55, "dft_eV": 1.54, "difference_as_percent": -0.5}, "search_by_charge": {"+1": "It found no state more than 0.05 eV lower.", "0": "It found no state more than 0.05 eV lower.", "−1": "It found no state more than 0.05 eV lower.", "−2": "It found no state more than 0.05 eV lower."}}}, "HSE06": {"method": {"name": "HSE06 supercell at one k-point, with the atoms relaxed from where r²SCAN left them after a search in PBEsol, and corrected for its size, with r²SCAN's changes of energy in a larger supercell of 96 atoms at four k-points", "program": "Our DFT code, after the semilocal runs in VASP 6.6.1, with our own scripts for the search, the relaxations and the size correction", "known_error": "As it's run here, against 45 measured levels of 3d metals on a site (19 in Si or Ge), this method was 0.18 eV off on average, or 16% of the gap (101% at worst), where guessing mid-gap is 24% off. Any that it didn't find in the gap (7) count as at its edge. That missed our pass mark, since it often mistook the change from one guest to another. As it's run here, 30 levels of 3d metals were 0.18 eV from measured ones on average, or 21% of their mean depth. Any that it didn't find in the gap (5) count as at its edge. The tests of the method as it's run here weren't blind: the calculation, and our rules for which values count, were refined after results on those cases had been seen, though nothing was fitted to them."}, "values": {"host_band_gap_eV": 1.67, "stable_charges": [1, 0, -1], "transition_levels": [{"charges": "+1/0", "above_valence_band_eV": 0.15, "below_conduction_band_eV": 1.52}, {"charges": "0/-1", "above_valence_band_eV": 0.68, "below_conduction_band_eV": 0.99}], "capture_of_a_carrier": {"check_of_the_relaxation_energy": {"method": "r²SCAN in VASP, on its own structures, corrected for each cell's size", "in_the_first_supercell_at_one_k_point_eV": 0.15, "in_96_atoms_with_four_k_points_eV": 0.16}, "charge_before": 0, "captures": "electron", "zero_phonon_line_eV": 0.99, "relaxation_energy_eV": 0.15, "mean_phonon_energy_meV": 26, "huang_rhys_factor": 5.9, "classical_barrier_to_nonradiative_capture_eV": 1.18, "emission_peak_if_radiative_eV": 0.84, "emission_width_at_300_K_eV": 0.22}}}, "DD-RSH-CAM": {"method": {"name": "DD-RSH-CAM supercell at one k-point, with the atoms relaxed from where r²SCAN left them after a search in PBEsol, and corrected for its size, with r²SCAN's changes of energy in a larger supercell of 96 atoms at four k-points", "program": "Our DFT code, after the semilocal runs in VASP 6.6.1, with our own scripts for the search, the relaxations and the size correction", "known_error": "As it's run here, against 42 measured levels of 3d metals on a site (19 in Si or Ge), this method was 0.23 eV off on average, or 19% of the gap (89% at worst), where guessing mid-gap is 24% off. Any that it didn't find in the gap (7) count as at its edge. That missed our pass mark, since it often mistook the change from one guest to another. It gave no value for 3 more. As it's run here, 27 levels of 3d metals were 0.44 eV from measured ones on average, or 51% of their mean depth. We count that as a miss. Any that it didn't find in the gap (7) count as at its edge. It gave no value for 3 more, which may be the harder ones. The tests of the method as it's run here weren't blind: the calculation, and our rules for which values count, were refined after results on those cases had been seen, though nothing was fitted to them."}, "values": {"host_band_gap_eV": 1.89, "stable_charges": [1, 0, -1], "transition_levels": [{"charges": "+1/0", "above_valence_band_eV": 0.0, "below_conduction_band_eV": 1.89}, {"charges": "0/-1", "above_valence_band_eV": 0.46, "below_conduction_band_eV": 1.43}], "capture_of_a_carrier": {"check_of_the_relaxation_energy": {"method": "r²SCAN in VASP, on its own structures, corrected for each cell's size", "in_the_first_supercell_at_one_k_point_eV": 0.15, "in_96_atoms_with_four_k_points_eV": 0.16}, "charge_before": 0, "captures": "electron", "zero_phonon_line_eV": 1.43, "relaxation_energy_eV": 0.17, "mean_phonon_energy_meV": 26, "huang_rhys_factor": 6.4, "classical_barrier_to_nonradiative_capture_eV": 2.37, "emission_peak_if_radiative_eV": 1.26, "emission_width_at_300_K_eV": 0.23}}}}, "formation_energy_from_the_elements_in_mid_gap": {"about": "The guest comes from its element at 0 K, and any atom that it replaces returns to its own, so no compound limits their chemical potentials. The Fermi level is in the middle of HSE06's gap, and each method has its own lowest charge there. The elements have r²SCAN's structures and magnetic orders in each method, but for weak moments and moves worth under 0.05 eV, and any change that r²SCAN found in a larger supercell is added in each. Unless it's noted otherwise, the r²SCAN and rev-vdW-DF2 values are VASP's, shifted by our DFT code's difference from it on single points in r²SCAN. The HSE06 value comes from the same code and supercells as its levels, with no dispersion forces. The rev-vdW-DF2 value comes from single points in VASP on r²SCAN's structures and spins, at each charge within 0.5 eV of the lowest in r²SCAN. HSE06's and rev-vdW-DF2's formation energies haven't been checked against measurements. The charge in mid-gap is 0 in r²SCAN, −1 in HSE06, 0 in rev-vdW-DF2. HSE06's value rests on elemental Cr, and a hybrid is poorly suited to a magnetic metal.", "r²SCAN": {"program": "VASP, shifted towards our DFT code", "charge": 0, "energy_eV": 1.54}, "HSE06": {"program": "our DFT code", "charge": -1, "energy_eV": 1.35, "by_charge_with_fermi_level_at_valence_band_top_eV": {"+1": 1.36, "0": 1.51, "−1": 2.19}}, "rev-vdW-DF2": {"program": "VASP, shifted towards our DFT code", "charge": 0, "energy_eV": 1.83}, "agreement": {"on_the_sign": "they agree", "spread_eV": 0.48, "spread_as_percent_of_the_mean_size": 31}}, "explaining_quantities": {"about": "These are for the first supercell, and the charges that came out stable, except those whose energy is only an estimate. Each functional relaxes from the last one's structure, and stops once it's predicted to gain under 8 meV more (16 in r²SCAN, after its first step), so distances may be a few hundredths of an Å off its own minimum, or still the last one's. One k-point can split bonds that should be equal, by as much as 6% for a soft centre in a narrow gap, and so a splitting of that size doesn't show a real distortion. A guest's move off its site may be false too. Orbitals are Kohn–Sham ones at the supercell's one k-point, which misses the band edges, and count from that functional's own valence-band top with no correction for the cell's charge, so they aren't transition levels. The nearest atoms needn't all be bonded.", "host_band_edges_on_r²SCAN's_structure_with_the_mean_potentials_aligned": {"r²SCAN": {"valence_band_top_eV": 0.0, "conduction_band_bottom_eV": 1.28}, "HSE06": {"valence_band_top_eV": -0.18, "conduction_band_bottom_eV": 1.49}}, "host_static_permittivity_in_r²SCAN_principal_values": [12.6, 12.6, 12.6], "r²SCAN": {"moments_and_shares": "within VASP's atomic spheres", "nearest_atoms_of_the_replaced_atom_Å": {"As": [2.46, 2.46, 2.46, 2.46]}, "by_charge": {"+1": {"nearest_atoms_Å": {"As": [2.43, 2.43, 2.43, 2.43]}, "guest_off_its_site_Å": 0.01, "largest_move_of_a_host_atom_Å": 0.04, "the_cell's_moment_μB": 2, "moment_on_the_guest_μB": 2.6, "highest_filled_orbital": {"eV": -0.68, "percent_on_the_guest": 4}, "lowest_empty_orbital": {"eV": 0.27, "percent_on_the_guest": 50}}, "0": {"nearest_atoms_Å": {"As": [2.45, 2.45, 2.47, 2.47]}, "guest_off_its_site_Å": 0.13, "largest_move_of_a_host_atom_Å": 0.11, "the_cell's_moment_μB": 3, "moment_on_the_guest_μB": 2.91, "highest_filled_orbital": {"eV": 0.05, "percent_on_the_guest": 45}, "lowest_empty_orbital": {"eV": 0.62, "percent_on_the_guest": 58}}, "-1": {"nearest_atoms_Å": {"As": [2.48, 2.48, 2.49, 2.49]}, "guest_off_its_site_Å": 0.01, "largest_move_of_a_host_atom_Å": 0.09, "the_cell's_moment_μB": 4, "moment_on_the_guest_μB": 3.27, "highest_filled_orbital": {"eV": 0.55, "percent_on_the_guest": 60}, "lowest_empty_orbital": {"eV": 1.03, "percent_on_the_guest": 66}}, "-2": {"nearest_atoms_Å": {"As": [2.49, 2.49, 2.49, 2.49]}, "guest_off_its_site_Å": 0.01, "largest_move_of_a_host_atom_Å": 0.07, "the_cell's_moment_μB": 5, "moment_on_the_guest_μB": 3.53, "highest_filled_orbital": {"eV": 1.13, "percent_on_the_guest": 70}, "lowest_empty_orbital": {"eV": 2.02, "percent_on_the_guest": 2}}}}, "HSE06": {"moments_and_shares": "Hirshfeld's and Voronoi's, in our DFT code", "nearest_atoms_of_the_replaced_atom_Å": {"As": [2.46, 2.46, 2.46, 2.46]}, "by_charge": {"+1": {"nearest_atoms_Å": {"As": [2.44, 2.44, 2.45, 2.45]}, "guest_off_its_site_Å": 0.02, "largest_move_of_a_host_atom_Å": 0.04, "the_cell's_moment_μB": 2, "moment_on_the_guest_μB": 3.08, "highest_filled_orbital": {"eV": -0.73, "percent_on_the_guest": 1}, "lowest_empty_orbital": {"eV": 0.54, "percent_on_the_guest": 35}}, "0": {"nearest_atoms_Å": {"As": [2.46, 2.46, 2.48, 2.48]}, "guest_off_its_site_Å": 0.13, "largest_move_of_a_host_atom_Å": 0.12, "the_cell's_moment_μB": 3, "moment_on_the_guest_μB": 3.3, "highest_filled_orbital": {"eV": -0.24, "percent_on_the_guest": 20}, "lowest_empty_orbital": {"eV": 0.98, "percent_on_the_guest": 45}}, "-1": {"nearest_atoms_Å": {"As": [2.5, 2.5, 2.5, 2.5]}, "guest_off_its_site_Å": 0.0, "largest_move_of_a_host_atom_Å": 0.1, "the_cell's_moment_μB": 4, "moment_on_the_guest_μB": 3.68, "highest_filled_orbital": {"eV": 0.13, "percent_on_the_guest": 31}, "lowest_empty_orbital": {"eV": 1.73, "percent_on_the_guest": 53}}}}, "DD-RSH-CAM": {"moments_and_shares": "Hirshfeld's and Voronoi's, in our DFT code", "nearest_atoms_of_the_replaced_atom_Å": {"As": [2.46, 2.46, 2.46, 2.46]}, "by_charge": {"+1": {"nearest_atoms_Å": {"As": [2.47, 2.47, 2.47, 2.48]}, "guest_off_its_site_Å": 0.03, "largest_move_of_a_host_atom_Å": 0.04, "the_cell's_moment_μB": 2, "moment_on_the_guest_μB": 3.45, "highest_filled_orbital": {"eV": -0.72, "percent_on_the_guest": 1}, "lowest_empty_orbital": {"eV": 0.49, "percent_on_the_guest": 25}}, "0": {"nearest_atoms_Å": {"As": [2.48, 2.48, 2.5, 2.5]}, "guest_off_its_site_Å": 0.14, "largest_move_of_a_host_atom_Å": 0.14, "the_cell's_moment_μB": 3, "moment_on_the_guest_μB": 3.44, "highest_filled_orbital": {"eV": -0.39, "percent_on_the_guest": 12}, "lowest_empty_orbital": {"eV": 1.1, "percent_on_the_guest": 43}}, "-1": {"nearest_atoms_Å": {"As": [2.52, 2.52, 2.53, 2.53]}, "guest_off_its_site_Å": 0.0, "largest_move_of_a_host_atom_Å": 0.11, "the_cell's_moment_μB": 4, "moment_on_the_guest_μB": 3.75, "highest_filled_orbital": {"eV": -0.1, "percent_on_the_guest": 18}, "lowest_empty_orbital": {"eV": 2.26, "percent_on_the_guest": 46}}}}}, "structure": {"host": {"relaxed_in": "r²SCAN", "relaxed_by": "our DFT code", "cell": {"a": 5.671}, "sites": [["Ga", "3c", 0, 0.5, 0.5], ["Al", "1a", 0, 0, 0], ["As", "4e", 0.2498, 0.2498, 0.2498]], "starting_structure": "an ordered model of a disordered alloy, made by putting other elements into a structure from the Materials Project or the Crystallography Open Database and relaxing it with the learned potential PET-OMat"}, "defect_in_r²SCAN": {"supercell_vectors_Å": [[-5.671, -5.671, 5.671], [-5.671, 5.671, 5.671], [-5.671, 0.0, -11.342]], "the_16_nearest_atoms_from_the_guest_by_charge_Å": {"+1": [["As", 1.42, 1.39, 1.39], ["As", -1.4, 1.39, -1.41], ["As", 1.41, -1.4, -1.4], ["As", -1.4, -1.41, 1.39], ["Al", 0.04, -2.84, 2.82], ["Al", -0.01, 2.83, 2.83], ["Al", -0.02, -2.83, -2.84], ["Al", 0.03, 2.83, -2.85], ["Ga", -2.83, -2.85, -0.04], ["Ga", -2.84, 0.02, 2.84], ["Ga", -2.84, 2.84, 0.02], ["Ga", 2.85, -2.84, 0.02], ["Ga", 2.86, -0.04, 2.83], ["Ga", -2.84, -0.04, -2.86], ["Ga", 2.86, 2.84, -0.04], ["Ga", 2.85, 0.02, -2.86]], "0": [["As", 1.5, -1.25, -1.47], ["As", -1.49, -1.25, 1.48], ["As", -1.39, 1.51, -1.38], ["As", 1.39, 1.51, 1.38], ["Al", 0.0, -2.68, -2.83], ["Al", 0.0, -2.68, 2.83], ["Ga", -2.85, -2.69, 0.01], ["Ga", 2.85, -2.7, -0.01], ["Ga", -2.84, 0.12, -2.82], ["Ga", 2.84, 0.12, 2.83], ["Al", 0.0, 2.94, -2.81], ["Al", 0.0, 2.94, 2.82], ["Ga", 2.83, 2.94, -0.01], ["Ga", -2.83, 2.94, 0.01], ["Ga", 2.9, 0.13, -2.89], ["Ga", -2.9, 0.13, 2.9]], "-1": [["As", 1.46, -1.37, -1.47], ["As", -1.46, -1.37, 1.46], ["As", -1.46, 1.38, -1.47], ["As", 1.46, 1.38, 1.47], ["Ga", -2.83, -2.79, 0.03], ["Ga", 2.83, -2.79, -0.03], ["Al", -0.02, -2.79, 2.83], ["Al", 0.02, -2.79, -2.83], ["Ga", -2.83, 2.8, -0.03], ["Ga", 2.83, 2.8, 0.03], ["Al", -0.02, 2.81, -2.82], ["Al", 0.03, 2.81, 2.82], ["Ga", 2.88, 0.02, 2.88], ["Ga", -2.87, 0.02, -2.89], ["Ga", -2.89, -0.02, 2.87], ["Ga", 2.89, -0.02, -2.88]], "-2": [["As", 1.43, 1.43, 1.44], ["As", -1.43, 1.43, -1.44], ["As", 1.42, -1.45, -1.43], ["As", -1.42, -1.46, 1.43], ["Ga", -2.83, -0.07, 2.81], ["Ga", -2.83, 2.82, -0.05], ["Al", 0.03, 2.82, 2.82], ["Ga", 2.83, 2.82, 0.04], ["Ga", 2.83, -0.07, -2.82], ["Ga", 2.82, 0.03, 2.83], ["Al", -0.03, 2.82, -2.83], ["Ga", -2.82, 0.03, -2.83], ["Al", -0.05, -2.86, 2.83], ["Ga", 2.84, -2.86, -0.06], ["Ga", -2.84, -2.86, 0.06], ["Al", 0.04, -2.86, -2.84]]}}}, "notes": {"on all the methods": ["Charges from +3 to −3 were calculated, in a supercell of 48 atoms whose images lie 9.8 Å apart. There, at one mean-value k-point, away from Γ, VASP relaxed 59 defect structures with PBEsol, and then, with r²SCAN, the best at each charge that the defect held. A relaxation stops, often at its first step in the second functional, once it is predicted to gain under 4 meV more in the first or 8 meV in the second (16 after its first step), and that gain is counted. One that runs out of steps may have up to 50 meV left. The size correction (after Kumagai and Oba) uses a static permittivity of 12.6. Of the structures in PBEsol, 24 began from random distortions, at charges of +1, 0, −1 and −2. Where PBEsol left other forms near the best there, the lowest few were relaxed in r²SCAN too. That stage found no clearly lower state that is counted.", "Only the nearest neighbours are listed, so longer bonds may be left out.", "Every value leaves out spin–orbit coupling, which in r²SCAN narrows the host's gap by 0.10 eV (8%).", "The host was relaxed with its symmetry kept. On a coarser k-mesh that both codes took, VASP's gap with the supercell's PAW files differs from our DFT code's in HSE06 by −0.017 eV (−1.0%), and in DD-RSH-CAM by −0.084 eV (−4.5%). The conduction-band bottom is set by our DFT code's gap, so depths below it from VASP's cells would change by as much against VASP's own.", "DD-RSH-CAM's share of exact exchange comes from the electronic permittivity in r²SCAN, and wasn't made self-consistent. Fitted to the screening in the random-phase approximation on r²SCAN's bands, its inverse range is 1.20 Å⁻¹.", "The search can still miss a lower structure. In 91 settled defects of a random sample, twelve further random starting structures at each charge that they held lowered the least energy at some Fermi level by over 0.1 eV in 11, in r²SCAN's first supercell. The median of those falls was 0.4 eV (17% of the gap), and the largest 1.9 eV. Counting unstable charges too, 27 of 424 states fell by over 0.1 eV. This record's values include no such further random structures.", "To scale any error here, 0.1 eV is 6% of this crystal's gap in HSE06. The tests and other runs of ours that the methods' notes cite mostly used earlier builds of the programs."], "on r²SCAN": ["Aligned by the mean electrostatic potential, HSE06's valence-band top lies 0.18 eV below r²SCAN's, and its conduction-band bottom 0.21 eV above r²SCAN's, whose gap is 1.28 eV with the supercell's settings. Unless it is said below, a deep level stays put while those edges move, so its depth changes by that edge's shift.", "With r²SCAN, VASP also relaxed the states that are stable or nearly so in a larger supercell, of 96 atoms whose images lie 13.9 Å apart, and corrected them likewise. That changed their energies by −0.28 eV at +1, −0.12 eV at 0, −0.08 eV at −1 and −0.05 eV at −2. In that cell they and the perfect crystal were last relaxed with four k-points in place of one, which by itself changed their energies by up to 0.05 eV. The results include those changes, while the structures and the relaxation that follows a capture are the first cell's. Any other charge takes the change of the nearest one that was repeated. Counting from the valence-band top, the first cell alone gave (+1/0) at 0.21 eV; (0/−1) at 0.86 eV; (−1/−2) at 1.58 eV. A still larger cell might move (+1/0) and the formation energy by up to as much again, either way.", "At a charge of +1, with two unpaired electrons and 80% of the atoms' spin on one Cr, it has 4 As at 2.43 Å, where Ga had 4 As at 2.46 Å. At a charge of 0, with three unpaired electrons and 87% of the atoms' spin on one Cr, it has 4 As at 2.46 Å, where Ga had 4 As at 2.46 Å. At a charge of −1, with four unpaired electrons and 90% of the atoms' spin on one Cr, it has 4 As at 2.48 Å, where Ga had 4 As at 2.46 Å. At a charge of −2, with five unpaired electrons and 88% of the atoms' spin on one Cr, it has 4 As at 2.49 Å, where Ga had 4 As at 2.46 Å.", "These energies put the crystal 3 meV per atom above its competing phases of other formulas, which is within the functional's error, so it is taken as level with them, which narrows the chemical potentials' range or fixes them.", "At a charge of −1 the defect can capture a hole from the valence-band top, which frees 0.90 eV. The atoms then move, by 2.4 amu^½ Å in mass-weighted distance, and give 0.13 eV to phonons, so the emission peaks at 0.77 eV. Of that relaxation, 0.03 eV is the correction for the cell's size, mostly for the ions' polarisation beyond it. The motion and its forces are only those within the cell. By the forces that set off that motion, the phonons' mean energy is 23 meV, and so the Huang–Rhys factor is 5.5. That makes the band 0.13 eV wide at half its height in the cold, and 0.20 eV at 300 K. The two states' parabolas cross 1.1 eV up, which is the classical barrier to capture without light. Any error in HSE06's gap passes into these energies. Stiff modes rule the phonons' mean energy, so the Huang–Rhys factor is a lower bound. This isn't the light of a transition within Cr's own d or f shells, which wasn't calculated. In our tests of an earlier version of this method in GaN, emission peaks were 0.15 to 0.9 eV too low, or 4 to 26% of its gap.", "Where Cr has a partly filled d or f shell, its levels are less sure, since r²SCAN misplaces such a shell. That near the conduction-band bottom, and at so high a charge, (−1/−2) may not lie in the gap at all, given the error of the correction for the cell's size.", "No formation energy is given at a charge of +3, where the spin that lay lowest in PBEsol had some of its charge in a band, so that the one that was kept may be an excited state.", "The level (−1/−2) lies inside r²SCAN's own conduction band, and would leave the gap if it moved with that edge to HSE06's.", "The chemical potentials rest on energies at 0 K in r²SCAN, by our DFT code, of the elements, the host and any competing phases, each relaxed within its symmetry and searched for lower magnetic states in small cells. Those phases were picked from lists of known and predicted crystals by earlier calculations and learned potentials' estimates, so one may have been missed. Unmeasured cells that seem to be only the host with a little of the guest weren't counted.", "The formation energy depends only on the difference between the two chemical potentials, and other pairs may give the same."], "on HSE06": ["Our DFT code then relaxed the perfect cell and six of the defect's structures in HSE06, on the same lattice. The perfect cell's atoms hardly moved. The valence-band top and the gap of 1.67 eV are HSE06's by our DFT code for the crystal's own cell, whose atoms were relaxed likewise, but on a k-mesh and with its symmetry kept. That hardly changed the gap.", "At each structure's end our DFT code searched for a lower electronic state, with the net spin free. The atoms were held in that search, so it can miss a state that is lower only once they have moved. At a charge of +3 it found a state 0.77 eV lower, with a net moment of 0.0 μB, which isn't counted, since a carrier is in a band or a wide orbital there, which gains too much by exchange with itself in so small a cell.", "With r²SCAN, VASP also relaxed the states that are stable or nearly so in a larger supercell, of 96 atoms whose images lie 13.9 Å apart, and corrected them likewise. That changed their energies by −0.28 eV at +1, −0.12 eV at 0, −0.08 eV at −1 and −0.05 eV at −2. In that cell they and the perfect crystal were last relaxed with four k-points in place of one, which by itself changed their energies by up to 0.05 eV. HSE06 wasn't run in that cell, and its energies at those charges are given the same changes. A still larger cell might move a level by up to as much again, either way. Any other charge takes the change of the nearest one that was repeated.", "As the Fermi level rises through the gap, the defect's charge goes from +1 to 0, then −1. (+1/0) lies 0.15 eV above the valence-band top and 1.52 eV below the conduction-band bottom. (0/−1) lies 0.68 eV above the valence-band top and 0.99 eV below the conduction-band bottom.", "Counting from the valence-band top, the study from r²SCAN's energies, in the same gap, has (+1/0) at 0.37 eV; (0/−1) at 0.90 eV; (−1/−2) at 1.60 eV.", "At a charge of +1, with two unpaired electrons and 74% of the atoms' spin on one Cr, it has 4 As at 2.45 Å, where Ga had 4 As at 2.46 Å. At a charge of 0, with three unpaired electrons and 88% of the atoms' spin on one Cr, it has 4 As at 2.47 Å, where Ga had 4 As at 2.46 Å. At a charge of −1, with four unpaired electrons and 92% of the atoms' spin on one Cr, it has 4 As at 2.50 Å, where Ga had 4 As at 2.46 Å.", "The defect's own relaxation in HSE06 gained 0.04 eV at +3, 0.01 eV at +1, 0.00 eV at 0, 0.01 eV at −1 and 0.01 eV at −2.", "At a charge of 0 the defect can capture an electron from the conduction-band bottom, which frees 0.99 eV. The atoms then move, by 2.5 amu^½ Å in mass-weighted distance, and give 0.15 eV to phonons, so the emission peaks at 0.84 eV. Of that relaxation, 0.03 eV is the correction for the cell's size, mostly for the ions' polarisation beyond it. The motion and its forces are only those within the cell. By the forces that set off that motion, the phonons' mean energy is 26 meV, and so the Huang–Rhys factor is 5.9. That makes the band 0.15 eV wide at half its height in the cold, and 0.22 eV at 300 K. The two states' parabolas cross 1.2 eV up, which is the classical barrier to capture without light. Any error in HSE06's gap passes into these energies. Stiff modes rule the phonons' mean energy, so the Huang–Rhys factor is a lower bound. This isn't the light of a transition within Cr's own d or f shells, which wasn't calculated. This hybrid's light, as it's calculated here, wasn't checked against measurement.", "Where Cr has a partly filled d or f shell, its levels are less sure, since its starting structures and spins come from semilocal functionals, and a hybrid too can misplace such a shell."], "on DD-RSH-CAM": ["Our DFT code then relaxed the perfect cell and six of the defect's structures in DD-RSH-CAM, on the same lattice. The perfect cell's atoms moved by up to 0.01 Å, which gained 0.01 eV, and the defect's structures were given the same moves beforehand. The valence-band top and the gap of 1.89 eV are DD-RSH-CAM's by our DFT code for the crystal's own cell, whose atoms were relaxed likewise, but on a k-mesh and with its symmetry kept. That widened the gap by 0.01 eV. DD-RSH-CAM's share of exact exchange falls from 100% at short range to 9% at long range, which is the inverse of the crystal's electronic permittivity, and is half way between at 0.4 Å.", "At each structure's end our DFT code searched for a lower electronic state, with the net spin free. The atoms were held in that search, so it can miss a state that is lower only once they have moved. At a charge of +3 it found a state 2.40 eV lower, with a net moment of 2.0 μB, which isn't counted, since a carrier is in a band or a wide orbital there, which gains too much by exchange with itself in so small a cell.", "With r²SCAN, VASP also relaxed the states that are stable or nearly so in a larger supercell, of 96 atoms whose images lie 13.9 Å apart, and corrected them likewise. That changed their energies by −0.28 eV at +1, −0.12 eV at 0, −0.08 eV at −1 and −0.05 eV at −2. In that cell they and the perfect crystal were last relaxed with four k-points in place of one, which by itself changed their energies by up to 0.05 eV. DD-RSH-CAM wasn't run in that cell, and its energies at those charges are given the same changes. A still larger cell might move a level by up to as much again, either way. Any other charge takes the change of the nearest one that was repeated.", "As the Fermi level rises through the gap, the defect's charge goes from +1 to 0, then −1. (+1/0) lies 0.00 eV above the valence-band top and 1.89 eV below the conduction-band bottom. (0/−1) lies 0.46 eV above the valence-band top and 1.43 eV below the conduction-band bottom.", "Counting from the valence-band top, the study from r²SCAN's energies, in HSE06's gap of 1.7 eV, has (+1/0) at 0.37 eV; (0/−1) at 0.90 eV; (−1/−2) at 1.60 eV. That puts (+1/0) 1.30 eV, (0/−1) 0.77 eV and (−1/−2) 0.07 eV below HSE06's conduction-band bottom.", "At a charge of +1, with two unpaired electrons and 70% of the atoms' spin on one Cr, it has 4 As at 2.47 Å, where Ga had 4 As at 2.46 Å. At a charge of 0, with three unpaired electrons and 87% of the atoms' spin on one Cr, it has 4 As at 2.49 Å, where Ga had 4 As at 2.46 Å. At a charge of −1, with four unpaired electrons and 94% of the atoms' spin on one Cr, it has 4 As at 2.52 Å, where Ga had 4 As at 2.46 Å.", "The defect's own relaxation in DD-RSH-CAM gained 0.10 eV at +3, 0.05 eV at +1, 0.01 eV at 0, 0.03 eV at −1 and 0.01 eV at −2.", "At a charge of 0 the defect can capture an electron from the conduction-band bottom, which frees 1.43 eV. The atoms then move, by 2.7 amu^½ Å in mass-weighted distance, and give 0.17 eV to phonons, so the emission peaks at 1.26 eV. Of that relaxation, 0.03 eV is the correction for the cell's size, mostly for the ions' polarisation beyond it. The motion and its forces are only those within the cell. By the forces that set off that motion, the phonons' mean energy is 26 meV, and so the Huang–Rhys factor is 6.4. That makes the band 0.16 eV wide at half its height in the cold, and 0.23 eV at 300 K. The two states' parabolas cross 2.4 eV up, which is the classical barrier to capture without light. Any error in DD-RSH-CAM's gap passes into these energies. Stiff modes rule the phonons' mean energy, so the Huang–Rhys factor is a lower bound. This isn't the light of a transition within Cr's own d or f shells, which wasn't calculated. This hybrid's light, as it's calculated here, wasn't checked against measurement.", "Where Cr has a partly filled d or f shell, its levels are less sure, since its starting structures and spins come from semilocal functionals, and a hybrid too can misplace such a shell.", "The level (+1/0) lies so near the valence-band top that the charge +1 may not be stable."]}, "run_times": ["HSE06 single point, with a search for lower states, in our DFT code, 2 runs (48 atoms): 221 to 518 s each on 8 vCPUs (AMD EPYC).", "HSE06 relaxation, with a search for lower states, in our DFT code, 7 runs (48 atoms): 96 to 1,338 s each on 8 vCPUs (AMD EPYC, Intel Xeon).", "HSE06 band edges of the host in our DFT code, 2 runs (8 atoms): 16 to 22 s each on 16 vCPUs (AMD EPYC, Intel Xeon).", "HSE06 relaxation of the host's own cell in our DFT code (8 atoms): 14 s on 8 vCPUs (AMD EPYC).", "DD-RSH-CAM single point, with a search for lower states, in our DFT code, 2 runs (48 atoms): 241 to 569 s each on 8 vCPUs (AMD EPYC).", "DD-RSH-CAM relaxation, with a search for lower states, in our DFT code, 7 runs (48 atoms): 134 to 1,255 s each on 8 vCPUs (AMD EPYC, Intel Xeon).", "DD-RSH-CAM band edges of the host in our DFT code, 2 runs (8 atoms): 21 to 25 s each on 16 vCPUs (AMD EPYC, Intel Xeon).", "DD-RSH-CAM relaxation of the host's own cell in our DFT code (8 atoms): 29 s on 8 vCPUs (Intel Xeon).", "HSE06 single point of a reference in our DFT code, 2 runs (2 to 4 atoms): 28 to 29 s each on 8 vCPUs (AMD EPYC).", "r²SCAN single point, with a search for lower states, in our DFT code, 5 runs (48 atoms): 32 to 110 s each on 8 vCPUs (AMD EPYC).", "r²SCAN single point of a reference in our DFT code, 2 runs (2 to 4 atoms): 5 to 8 s each on 8 vCPUs (AMD EPYC)."]}